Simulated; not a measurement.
{"formula": "Zn2InTaN4", "space_group": "Pmn2_1", "property": "surface energy and band edges", "of": {"face": "(1 2 0)", "termination": "ZnN, with In at 0.18 Å, N at 0.30 Å and ZnN at 1.29 Å beneath it as cut"}, "method": {"name": "r²SCAN on a slab, with HSE06 for the band edges that are marked so", "program": "dft", "known_error": "In our tests on ten faces, ionisation energies were on average 0.4 eV off in HSE06 and 0.8 in r²SCAN, and up to 1.1 and 1.7 too low (MgO), and seven faces' affinities 0.3 and 0.4 eV off on average, and up to 0.9 and 1.2; the surface energy is untested."}, "notes": ["The band edges are the crystal's own, and leave out the face's states in the gap.", "The cut isn't flat, but goes round some atoms.", "The cut breaks 10.0 Zn–N (2.03 to 2.07 Å) and 2.5 In–N (2.14 Å) bonds per nm², for the two new faces together.", "The slab is bare and stoichiometric. A learned potential (PET-OMat) chose its cut and starting positions, from which r²SCAN relaxed it, with its middle held. A reconstruction may have been missed.", "The values leave out spin–orbit coupling.", "The remaining notes are on the crystal's structure and ground state.", "The gap in r²SCAN is typically 20 to 30% too narrow, by our tests."], "values": {"surface_energy_J_per_m2": 1.17, "ionisation_energy_eV": 5.55, "electron_affinity_eV": 3.41, "ionisation_energy_hse06_eV": 6.0, "electron_affinity_hse06_eV": 3.05, "gap_at_face_eV": 2.03, "empty_surface_states_below_conduction_bottom_eV": 0.11, "tensile_surface_stress_averaged_over_directions_N_per_m": -0.9, "outer_atoms_move_out_from_slab_middle_A": {"N": 0.0, "Zn": -0.28}}, "structure": {"cell": {"a": 6.777, "b": 5.769, "c": 5.419}, "sites": [["Zn", "4b", 0.249, 0.1678, 0], ["In", "2a", 0, 0.3282, 0.4992], ["Ta", "2a", 0, 0.6768, 0.0015], ["N", "2a", 0, 0.3522, 0.8986], ["N", "2a", 0, 0.6815, 0.3596], ["N", "4b", 0.2342, 0.8355, 0.8777]], "relaxed_in": "r²SCAN", "starting_structure": "a calculated one from the Alexandria database", "slab": {"atoms": 96, "thickness_A": 15.9, "surface_cell": {"a": 5.42, "b": 14.73, "gamma": 90.0}}}, "ground_state": {"method": "r²SCAN", "program": "dft", "energy_above_hull_meV_per_atom": 0, "magnetic_order": "none"}, "run_times": {"this_property": ["The learned potential PET-OMat, first guess at the structure, which DFT may not use (16 atoms): 9 s on 4 vCPUs (AMD EPYC).", "The learned potential PET-OMat, screening and relaxations of candidate slabs, 3 runs (at most 128 atoms): from 2.0 min (1 face) to 7.8 min (13 faces) on 16 vCPUs (AMD EPYC), summing to 12 min.", "r²SCAN relaxation in a fixed cell, 6 runs (cell with vacuum): from 21 s (32 atoms, 9 k-points, 5 steps) to 47 s (96 atoms, 6 k-points, 4 steps) on 16 vCPUs, summing to 3.3 min.", "r²SCAN single point, 7 runs: from 12 s (16 atoms, 72 k-points) to 45 s (48 atoms, 12 k-points, cell with vacuum) on 4 vCPUs (AMD EPYC), summing to 2.8 min.", "r²SCAN single point, 5 runs (cell with vacuum): from 13 s (64 atoms, 3 k-points) to 38 s (96 atoms, 8 k-points) on 16 vCPUs (AMD EPYC), summing to 2.3 min.", "r²SCAN single point with band energies, 3 runs (cell with vacuum): from 66 s (48 atoms, 12 k-points, bands at 22 k-points) to 2.2 min (80 atoms, 12 k-points, bands at 22 k-points) on 16 vCPUs, summing to 5.3 min.", "r²SCAN single point with band energies, 2 runs (16 atoms, bands at 1 k-point): 12 s (36 k-points) and 15 s (54 k-points) on 4 vCPUs (Intel Xeon).", "HSE06 single point with band energies (16 atoms, 54 k-points, bands at 2 k-points): 19 s on 16 vCPUs (AMD EPYC).", "HSE06 single point, 3 runs (cell with vacuum): from 45 s (32 atoms, 6 k-points) to 1.9 min (64 atoms, 3 k-points) on 16 vCPUs (AMD EPYC), summing to 3.9 min.", "Together these used 7.5 vCPU-hours.", "These runs were for 3 cuts of its faces together."]}}